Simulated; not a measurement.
{"formula": "VGe2", "space_group": "P6_222", "property": "magnetic ground state among collinear orders", "method": {"name": "r²SCAN", "program": "dft", "known_error": "On metals of V to Ni other than oxides and halides in our tests, it told rightly whether a magnet has a net moment or is an antiferromagnet in 82 of 96, made strong magnets' net moments 14% too large on average, and gave moments to 13 of 22 that have no magnetic order."}, "notes": ["The moments are spins alone, and a site's is that within a sphere whose radius is about 0.4 of its atom's shortest bond.", "The polarisation is averaged over about 0.1 eV.", "Moments that are too large can reverse the polarisation's sign, as they do in iron.", "In our tests r²SCAN made most magnetic metals' net moments too large, a few by over half. A weak moment can be several times too large, and even a large one may not be real."], "caution": "Some of these results are doubtful; see the notes after them.", "values": {"magnetic_order": "ferromagnetic", "kind_of_order_is_decided_in_this_method": true, "net_moment_μB_per_formula_unit": 0.41, "magnetisation_T": 0.11, "site_moments_μB": {"V": 0.43}, "spin_polarisation_at_fermi_level_percent": 34, "list_of_orders": [{"order": "parallel spins", "energy_meV_per_magnetic_atom": 0}, {"order": "spins opposed in 1/3 of the V–V pairs at 3.24 Å, none at 4.78 Å and all at 6.58 Å", "energy_meV_per_magnetic_atom": 8.5}, {"order": "spins opposed in 2/3 of the V–V pairs at 4.78 Å and none at 6.58 Å (0.6 μB on only 1/3 of the V)", "energy_meV_per_magnetic_atom": 8.9}, {"order": "spins opposed in 2/3 of the V–V pairs at 3.24 Å, none at 4.78 Å and none at 6.58 Å (0.3 μB on V)", "energy_meV_per_magnetic_atom": 10.1}]}, "structure": {"cell": {"a": 4.775, "c": 6.582}, "sites": [["V", "3c", 0.5, 0, 0], ["Ge", "6i", 0.1662, 0.3324, 0]], "relaxed_in": "r²SCAN", "starting_structure": "a calculated one from the Materials Project"}, "ground_state": {"method": "r²SCAN", "program": "dft", "energy_above_hull_meV_per_atom": 95}, "notes_on_the_results": {"notes": ["By their coarse meshes of k-points, the list's energies can be several meV off.", "Learned potentials relaxed some other structures of this formula and put them higher, and DFT didn't calculate them, so one may still be lower.", "DFT often gives a metal weak moments that the real one lacks, so this one's may not be real.", "This is the lowest state found from nine collinear starts. The list's distances and energies, per V, are from rougher runs with fewer k-points, on the structure relaxed from parallel spins. With the two compared states relaxed and with the full k-points, the best other state lies 6.8 meV per V higher. The list leaves out further states, from +10.3 up."]}}